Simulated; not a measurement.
{"subject": "Diffusion of one Bi adatom at a B step (with a triangular microfacet) of Mg(0001)", "series": ["Adatoms at a B step (with a triangular microfacet) of Mg(0001), in which the adatom changes", "Bi adatoms at a B step (with a triangular microfacet) of metals' close-packed faces, in which the substrate's metal changes"], "substrate": "The cell has Mg₁₀₈ and one adatom, in 9.53 × 22.60 Å at 90°, and is 26.6 Å high. It was cut from the hcp crystal (a = 3.177 Å in r²SCAN+rVV10, and r²SCAN+rVV10's c/a of 1.618), with close-packed rows along x, and its lowest 54 atoms are held. The slab is the vicinal (1 0 -1 8) face, whose straight steps have no kinks and lie only four or five rows apart. The clean slab was relaxed in each semilocal method, also from one random shake, which found nothing lower by over 0.02 eV. No other reconstruction was tried, whatever the real face does.", "method": {"r²SCAN+rVV10": "Plane-wave PAW in the DFT code, with a cutoff of 450 eV (the middle of a smooth one), 4 × 2 k-points shifted off Γ, Gaussian smearing of 0.15 eV extrapolated to zero, and a dipole correction. Spin is collinear, with a free moment. Each site and saddle is converged to 0.03 eV/Å on DFT's own forces, and each saddle's DFT curvature along its path is negative or nearly zero, unless a doubt says otherwise. Forces had an SCF tolerance of 1e-6 eV an atom, which is looser than the default. Each energy had the default, and the program's search for lower electronic states.", "PBEsol": "Converged in the same way at its own lattice constant (-0.0%), with a cutoff of 420 eV. Its points began at r²SCAN+rVV10's, and it had no search of its own for other sites or paths.", "RPBE": "Converged in the same way at its own lattice constant (+1.7%), with a cutoff of 420 eV. Its points began at r²SCAN+rVV10's, and it had no search of its own for other sites or paths.", "search": "The learned potential PET-MAD-S v1.6.0, corrected to this case's 37 r²SCAN+rVV10 points, proposed the structures. From 23 unlike places it found 6 sites and traced 6 paths between sites, and 2 exchanges with one surface atom, of which DFT followed the lowest if it came within about 0.6 eV of the hops. Every energy here is DFT's, but which sites a saddle joins, and the stability of each point in other directions, rest on that corrected potential.", "left_out": "The energies have no zero-point or thermal part, and no spin–orbit coupling. The cell is neutral, and the surface has no defects but those named."}, "known_errors": ["Against 5 measured barriers along steps, r²SCAN+rVV10's median error is 35% (0.27 eV), and against 10 measured Ehrlich–Schwoebel barriers it is 0.15 eV (120% of their mean size), with 0.68 eV the worst. PBEsol's are 39% and 136%, and RPBE's 30% and 98%. Always guessing the median measured value would err by 18% and 0.05 eV (44%), so both miss our marks. It was noticed afterwards that one measured descent probably counts from a trap at the step's brink. Counted so, r²SCAN+rVV10's median error falls to 0.10 eV (85%), which still misses. Real steps have kinks, at which descent can be easier. On flat faces, mostly of metals, r²SCAN+rVV10's barriers have a median error of 26% against 87 measurements, which misses our mark of 20%.", "Against 26 measured adsorption energies of metal atoms, nearly all on metals, r²SCAN+rVV10's median error is 26% (0.53 eV; always guessing the measured median gives 15%), and it binds too strongly in 21. That misses our mark of 10%.", "A harder search from other starts, begun on another potential, was made for 7 random cases of this sort (1 slower one had not ended, and may do worse). It changed none of 27 barriers by over 0.03 eV, and 1 more had a value in only one of the searches. Rearranged structures are only met by chance, and it met one over 0.1 eV below the usual search's lowest in none of those cases.", "In 4 random cases at steps, one more layer with a finer k-mesh and more vacuum changed barriers by a mean of 0.02 eV (4% of their mean size) and at most 0.05 eV, and adsorption energies by a mean of 0.01 eV (1% or less of their mean size) and at most 0.01 eV. It changed one case's Ehrlich–Schwoebel barriers by more, from +0.09 to -0.06 eV by a hop, and from -0.07 to -0.16 by exchange. Wider terraces weren't tried. "], "meanings": "An adsorption energy is from the clean slab and the free atom, and is negative where the atom binds. The terrace's hop runs along the step, between the first and second rows behind the edge's own. A barrier for descending counts from the lowest site at the brink, or from the terrace's if the brink has none. An Ehrlich–Schwoebel barrier is the descent's saddle less that of the terrace's hop. In an exchange the adatom takes the place of an atom of the edge, and pushes it out to the step's foot. Exchange on the terrace and along the foot isn't covered, though on some (100) faces it is the terrace's easier move.", "energies_eV": {"barrier for hopping on the terrace": {"r²SCAN+rVV10": 0.101, "PBEsol": 0.097, "RPBE": 0.078}, "barrier for hopping along the step's foot": {"r²SCAN+rVV10": 0.463, "PBEsol": 0.416, "RPBE": 0.393}, "barrier for descending by a hop": {"r²SCAN+rVV10": 0.867, "PBEsol": 0.849, "RPBE": 0.721}, "Ehrlich–Schwoebel barrier, by a hop": {"r²SCAN+rVV10": 0.521, "PBEsol": 0.546, "RPBE": 0.438}, "barrier for descending by exchange": {"r²SCAN+rVV10": 0.18, "PBEsol": 0.089, "RPBE": 0.214}, "Ehrlich–Schwoebel barrier, by exchange": {"r²SCAN+rVV10": -0.166, "PBEsol": -0.213, "RPBE": -0.069}, "energy at the step's foot, from the terrace": {"r²SCAN+rVV10": -0.784, "PBEsol": -0.73, "RPBE": -0.624}, "adsorption energy at the step's foot": {"r²SCAN+rVV10": -3.52, "PBEsol": -3.811, "RPBE": -3.028}}, "agreement_between_methods": ["The barrier for hopping along the step's foot spans 0.070 eV among these 3 methods, or 17% of their mean size.", "The adsorption energy at the step's foot spans 0.783 eV among these 3 methods, or 23% of their mean size.", "Of descent by a hop and descent by exchange, descent by exchange is lower in r²SCAN+rVV10, PBEsol and RPBE.", "They agree on the sign of each energy that more than one of them gives."], "rates_per_second": {"about": "At 25, 100, 250 and 400 °C, for crossing one copy of that saddle from the site that its barrier counts from, by transition-state theory with no tunnelling or recrossing. Every method takes r²SCAN+rVV10's prefactors, which treat the adatom alone, on a held slab, as a quantum harmonic oscillator. The prefactors haven't been checked against measurements, and an error of 0.1 eV in a barrier changes a rate 49-fold at 25 °C and 5.6-fold at 400 °C.", "hopping on the terrace": {"prefactor": "1.3e12, 1.3e12, 1.3e12, 1.3e12 (from vibrations of 1.1, 1.9 and 2.6 THz at the site, and 1.5 and 2.7 THz across the saddle)", "note": "The barrier is under 3 kT from 100 °C in RPBE, and from 250 °C in r²SCAN+rVV10 and PBEsol. The motion is then no longer by separate hops, and the rate is only a scale.", "r²SCAN+rVV10": "2.6e10, 5.6e10, 1.4e11, 2.3e11", "PBEsol": "3.0e10, 6.4e10, 1.5e11, 2.4e11", "RPBE": "6.3e10, 1.2e11, 2.3e11, 3.4e11", "fastest_over_slowest": "2.4, 2, 1.7, 1.5"}, "hopping along the step's foot": {"prefactor": "1.3e12, 1.3e12, 1.3e12, 1.3e12 (from vibrations of 1.6, 2.0 and 2.2 THz at the site, and 2.1 and 2.5 THz across the saddle)", "r²SCAN+rVV10": "1.9e4, 7.1e5, 4.4e7, 4.4e8", "PBEsol": "1.2e5, 3.1e6, 1.3e8, 9.8e8", "RPBE": "2.9e5, 6.3e6, 2.1e8, 1.5e9", "fastest_over_slowest": "15, 8.8, 4.7, 3.3"}, "descending by a hop": {"prefactor": "1.3e12, 1.3e12, 1.3e12, 1.3e12 (from vibrations of 1.2, 2.0 and 2.6 THz at the site, and 1.9 and 2.4 THz across the saddle)", "r²SCAN+rVV10": "2.9e-3, 2.6e0, 5.8e3, 4.2e5", "PBEsol": "5.8e-3, 4.5e0, 8.7e3, 5.8e5", "RPBE": "8.5e-1, 2.4e2, 1.5e5, 5.2e6", "fastest_over_slowest": "2.9e2, 94, 25, 12"}, "descending by exchange": {"prefactor": "1.3e12, 1.3e12, 1.3e12, 1.3e12 (assumed to be that for hopping on the terrace, so these rates may be tenfold off or more)", "note": "The barrier is under 3 kT from 100 °C in PBEsol. The motion is then no longer by separate hops, and the rate is only a scale.", "r²SCAN+rVV10": "1.2e9, 4.8e9, 2.4e10, 5.8e10", "PBEsol": "4.1e10, 8.2e10, 1.8e11, 2.8e11", "RPBE": "3.1e8, 1.7e9, 1.1e10, 3.3e10", "fastest_over_slowest": "1.3e2, 49, 16, 8.6"}}, "sites_and_saddles_in_r²SCAN+rVV10": {"terrace site": {"nearest_neighbours_A": "2 Mg at 2.82, 1 Mg at 3.08, 1 Mg at 3.21", "distance_beyond_the_edge's_row_A": -4.07, "height_over_the_edge's_row_A": 2.07, "most_displaced_atom_of_the_slab": "Mg, by 0.33 Å", "adatom's_Hirshfeld_moment_muB": 0.0, "change_in_the_work_function_eV": 0.13, "atoms_around_the_adatom_A": "Bi 0.00 0.00 0.00; Mg 0.84 2.09 -1.70; Mg -1.04 -1.01 -2.42; Mg 2.14 -0.83 -2.05; Mg -2.28 1.71 -1.48; Mg 0.62 -3.59 -2.89; Mg 3.98 1.87 -1.63"}, "saddle on the terrace": {"energy_over_the_terrace_site_eV": 0.101, "nearest_neighbours_A": "1 Mg at 2.82, 2 Mg at 2.90", "distance_beyond_the_edge's_row_A": -3.48, "height_over_the_edge's_row_A": 2.13, "most_displaced_atom_of_the_slab": "Mg, by 0.23 Å", "adatom's_Hirshfeld_moment_muB": 0.0, "change_in_the_work_function_eV": 0.15, "adatom's_rough_share_of_the_motion_along_the_path": 0.6, "atoms_around_the_adatom_A": "Bi 0.00 0.00 0.00; Mg -1.46 1.37 -1.98; Mg 0.30 -1.47 -2.48; Mg 1.87 1.25 -1.83; Mg -2.88 -1.42 -2.39; Mg 0.23 3.85 -1.19"}, "site at the brink": {"energy_over_the_terrace_site_eV": -0.245, "nearest_neighbours_A": "1 Mg at 2.81, 1 Mg at 2.87, 1 Mg at 3.12, 1 Mg at 3.13", "distance_beyond_the_edge's_row_A": -1.09, "height_over_the_edge's_row_A": 1.98, "most_displaced_atom_of_the_slab": "Mg, by 0.58 Å", "adatom's_Hirshfeld_moment_muB": 0.0, "change_in_the_work_function_eV": 0.14, "atoms_around_the_adatom_A": "Bi 0.00 0.00 0.00; Mg -0.83 2.05 -1.72; Mg 1.04 -1.30 -2.34; Mg -2.11 -1.03 -2.05; Mg 2.31 1.38 -1.60; Mg -3.98 1.56 -1.71; Mg -0.59 0.41 -4.55"}, "saddle of the descent by a hop": {"energy_over_the_terrace_site_eV": 0.622, "nearest_neighbours_A": "2 Mg at 2.78", "distance_beyond_the_edge's_row_A": 1.21, "height_over_the_edge's_row_A": 1.87, "most_displaced_atom_of_the_slab": "Mg, by 0.13 Å", "adatom's_Hirshfeld_moment_muB": 0.68, "cell's_moment_muB": 0.61, "change_in_the_work_function_eV": 0.28, "adatom's_rough_share_of_the_motion_along_the_path": 0.89, "atoms_around_the_adatom_A": "Bi 0.00 0.00 0.00; Mg 1.71 -0.72 -2.07; Mg -1.71 -0.72 -2.07; Mg 0.00 -3.36 -2.60; Mg 0.00 0.79 -4.28; Mg 1.59 3.42 -3.64; Mg -1.59 3.42 -3.64"}, "saddle of the descent by exchange": {"energy_over_the_terrace_site_eV": -0.066, "nearest_neighbours_A": "1 Mg at 2.87, 1 Mg at 2.97, 1 Mg at 2.99, 1 Mg at 3.17, 1 Mg at 3.25, 1 Mg at 3.37", "distance_beyond_the_edge's_row_A": -0.52, "height_over_the_edge's_row_A": 0.86, "most_displaced_atom_of_the_slab": "Mg, by 2.12 Å, with its neighbours 1 Bi at 2.87, 1 Mg at 2.93, 1 Mg at 2.95, 1 Mg at 3.16 Å", "adatom's_Hirshfeld_moment_muB": 0.0, "change_in_the_work_function_eV": -0.03, "adatom's_rough_share_of_the_motion_along_the_path": 0.43, "atoms_around_the_adatom_A": "Bi 0.00 0.00 0.00; Mg 0.46 2.78 -0.55; Mg -1.63 -2.13 -1.28; Mg 1.70 -2.11 -1.25; Mg -3.01 0.62 -0.76; Mg 3.08 0.67 -0.79; Mg 0.08 -0.38 -3.35; Mg -1.52 2.30 -2.97"}, "site at the step's foot": {"energy_over_the_terrace_site_eV": -0.784, "nearest_neighbours_A": "3 Mg at 2.99, 1 Mg at 3.02, 1 Mg at 3.03", "distance_beyond_the_edge's_row_A": 2.56, "height_over_the_edge's_row_A": -0.13, "most_displaced_atom_of_the_slab": "Mg, by 0.16 Å", "adatom's_Hirshfeld_moment_muB": 0.0, "change_in_the_work_function_eV": 0.06, "atoms_around_the_adatom_A": "Bi 0.00 0.00 0.00; Mg 1.62 -2.47 -0.46; Mg -1.63 -2.46 -0.46; Mg -0.01 -1.04 -2.81; Mg 1.61 1.64 -1.96; Mg -1.63 1.64 -1.96"}, "saddle along the step's foot": {"energy_over_the_terrace_site_eV": -0.321, "nearest_neighbours_A": "1 Mg at 2.80, 1 Mg at 2.87, 2 Mg at 3.09", "distance_beyond_the_edge's_row_A": 2.41, "height_over_the_edge's_row_A": -0.18, "most_displaced_atom_of_the_slab": "Mg, by 0.40 Å", "adatom's_Hirshfeld_moment_muB": 0.0, "change_in_the_work_function_eV": 0.04, "adatom's_rough_share_of_the_motion_along_the_path": 0.82, "atoms_around_the_adatom_A": "Bi 0.00 0.00 0.00; Mg 0.00 -2.78 -0.31; Mg 0.00 1.97 -2.09; Mg -1.57 -0.85 -2.53; Mg 1.57 -0.85 -2.53; Mg -3.18 -2.41 -0.33; Mg 3.18 -2.41 -0.34; Mg 3.18 1.82 -1.90; Mg -3.18 1.82 -1.90"}}, "clean_surface": {"work_function_eV": {"r²SCAN+rVV10": 3.8, "PBEsol": 3.73, "RPBE": 3.61}}, "free_atom": {"moment_muB": {"r²SCAN+rVV10": 3.0, "PBEsol": 3.0, "RPBE": 3.0}}, "run_times": ["r²SCAN+rVV10 relaxation of a bulk metal in the DFT code (2 atoms): 15 s on 8 vCPUs (AMD EPYC).", "r²SCAN+rVV10 relaxation of a clean slab (108 atoms): 522 s on 16 vCPUs (AMD EPYC).", "search for sites and paths on the learned potential PET-MAD-S v1.6.0 (109 atoms): 315 s on 8 vCPUs (AMD EPYC).", "r²SCAN+rVV10 single points that steer the search in the DFT code, 5 runs (109 atoms): 12 to 21 s each on one H100.", "search for sites and paths on the learned potential PET-MAD-S v1.6.0, corrected to the DFT points so far, 3 runs (109 atoms): 195 to 1,024 s each on 8 vCPUs (AMD EPYC, Intel Xeon).", "r²SCAN+rVV10 points that settle a minimum, and its search for lower states, in the DFT code, 4 runs (109 atoms): 37 to 42 s each on one H100.", "r²SCAN+rVV10 points that settle a saddle, and its search for lower states, in the DFT code, 5 runs (109 atoms): 39 to 86 s each on one H100.", "r²SCAN+rVV10 single point of a clean slab, with the search for lower states, in the DFT code (108 atoms): 567 s on 16 vCPUs (Intel Xeon).", "r²SCAN+rVV10 states of a free atom in the DFT code (1 atoms): 44 s on 8 vCPUs (AMD EPYC).", "r²SCAN+rVV10 single points for the adatom's vibrations in the DFT code, 6 runs (109 atoms): 23 to 41 s each on one H100.", "PBEsol relaxation of a bulk metal in the DFT code (2 atoms): 7 s on 8 vCPUs (AMD EPYC).", "PBEsol relaxation of a clean slab, 2 runs (108 atoms): 67 to 362 s each on 16 vCPUs (AMD EPYC 9755, Intel Xeon Platinum 8488C).", "PBEsol single point of a clean slab, with the search for lower states, in the DFT code (108 atoms): 469 s on 16 vCPUs (AMD EPYC 9755).", "PBEsol states of a free atom in the DFT code (1 atoms): 13 s on 8 vCPUs (AMD EPYC).", "PBEsol points that settle a minimum, and its search for lower states, in the DFT code, 3 runs (109 atoms): 28 to 30 s each on one H100.", "PBEsol points that settle a saddle, and its search for lower states, in the DFT code, 5 runs (109 atoms): 32 to 50 s each on one H100.", "RPBE relaxation of a bulk metal in the DFT code (2 atoms): 7 s on 8 vCPUs (AMD EPYC).", "RPBE relaxation of a clean slab, 2 runs (108 atoms): 47 to 486 s each on 16 vCPUs (AMD EPYC 9755, Intel Xeon Platinum 8488C).", "RPBE single point of a clean slab, with the search for lower states, in the DFT code (108 atoms): 495 s on 16 vCPUs (AMD EPYC 9755).", "RPBE states of a free atom in the DFT code (1 atoms): 14 s on 8 vCPUs (AMD EPYC).", "RPBE points that settle a minimum, and its search for lower states, in the DFT code, 3 runs (109 atoms): 31 to 40 s each on one H100.", "RPBE points that settle a saddle, and its search for lower states, in the DFT code, 5 runs (109 atoms): 32 to 58 s each on one H100."]}